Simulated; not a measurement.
{"material": "amorphous SiO₂/largely crystalline HfO₂ with an oxide layer of 75% Cs and 25% Ga", "family": "dipole layers between amorphous silica and largely crystalline hafnia", "design": {"dopant": "Ga", "codopant": "Cs", "share": 75}, "added_cations_1e14_per_cm2": {"Cs": 5.44, "Ga": 1.81}, "method": "Learned potentials made this structure. NEP89 quenched the two films, and PET-MAD relaxed them, and then, with every mass set to 25 u, melted the middle of the stack at 5000 K, held it at 3200 K for 4.5 ps, cooled it to 1400 K in 9 ps and then to 100 K, and relaxed it. r²SCAN at 500 eV (PAW, Γ point, dipole correction) then relaxed it for up to 12 steps, towards 0.12 eV/Å. Atoms tagged 0 stayed where the potentials put them, and those tagged 2 moved as one body. The undoped stacks' and crystalline oxides' values were calculated beforehand in the DFT code, with the same PAW files. A threshold shift is the vacuum step of a blank, which is the same stack with a layer of HfO₂, less this stack's.", "check_against_measurements": "This method missed its check: for six elements, differences between mean shifts were 0.32 V off, where 0.25 was allowed and predicting no change gives 0.44. That supports a large change's direction, and not its size. The other quantities are unchecked. No measured shift was compared for Cs. No measured shift was compared for Ga.", "limits": "There is no silicon channel, gate metal or fixed charge, and the layer was put at the interface by hand. The potentials have no explicit long-range electrostatics. PET-MAD's energies favour large dipoles more than r²SCAN's do, so it probably exaggerates differences between layers. The slab's free faces can set its gap. The melt's height is fixed by an assumed volume for each oxide, which the added thickness mostly repeats.", "note": "This is one small glass. Its step scatters from glass to glass by 0.6 to 1.2 V, depending on the layer, so only the mean of many is a prediction. A state's shares are as the DFT code divides it among the atoms, and another division would give other shares.", "zero_of_the_shifts": "The blank only adds HfO₂ to HfO₂, which should shift nothing, yet its vacuum step lies 0.26 ± 0.05 V from that of the stack with no layer, for an unknown cause. So the zero of these shifts is unsure by about that much, and those from the blank were mostly more negative than the measured ones.", "threshold_shift_of_all_cells_V": {"mean": -1.679, "standard_error": 0.126, "cells": 123, "mean_from_the_stack_with_no_layer": -1.419}, "r2SCAN": {"vacuum_step_hafnia_less_silica_eV": -0.409, "slab_gap_eV": 3.912, "highest_filled_state_shares": {"Si": 0.03, "O": 0.94, "Hf": 0.0, "Cs": 0.03, "Ga": 0.0}, "lowest_empty_state_shares": {"Si": 0.03, "O": 0.48, "Hf": 0.42, "Cs": 0.06, "Ga": 0.01}, "threshold_shift_V": -1.504, "largest_force_left_eV_per_angstrom": 0.882, "dopants": {"Cs": {"effective_coordination_number": 6.92, "oxygen_bond_angstrom": 3.141, "share_of_its_oxygens_on_Si": 0.71, "share_of_its_oxygens_on_Hf": 0.35}, "Ga": {"effective_coordination_number": 4.49, "oxygen_bond_angstrom": 1.917, "share_of_its_oxygens_on_Si": 0.7, "share_of_its_oxygens_on_Hf": 0.3}}, "Si_O_Si_bridges": 43, "oxygens_on_one_Si": 10, "O_O_bonds": 0}, "structure_from_the_learned_potentials": {"cell_angstrom": [10.5, 10.5, 30.0], "elements": "Si Si O O O O Si Si O Si Si Si O O Si O O O O O Si Si Si O Si Si O O Si Si O Si O O O O O Si Si O O O O O O O O O O O Si O Si O O O Si O O O Si O O O O O O O O Si Si O O O O O O O O Hf Hf O Hf Hf O O Hf O O Hf Hf O O O Hf O O O O O O O Hf O O Hf Hf Hf Hf O O Hf Hf O O O Hf Hf O O O O O O Hf O O Hf Hf O O O O Hf O O Hf O O O Hf O Hf O Cs Ga Cs Cs O Cs O O O Ga O Cs O Cs", "tags": "01010001011101111101010101100000111011110001101110110101101000011001101012222211222222211221121212121111111222211221222111212212121221111122111111111111111111", "positions_angstrom": [[0.085, 1.847, 6.308], [1.043, 8.136, 9.364], [5.733, 1.923, 8.97], [1.682, 4.249, 11.174], [9.48, 2.924, 5.676], [9.494, 8.159, 6.248], [8.336, 3.964, 6.303], [2.177, 9.319, 12.134], [6.788, 7.422, 6.018], [4.812, 5.368, 12.506], [6.869, 1.172, 9.848], [9.321, 0.783, 16.48], [6.843, 3.628, 5.729], [4.107, 5.704, 11.036], [5.048, 9.186, 10.809], [2.29, 8.094, 13.148], [5.899, 8.363, 11.918], [8.062, 7.286, 12.901], [8.656, 5.58, 6.199], [7.664, 9.978, 12.875], [0.212, 9.227, 6.599], [3.253, 4.279, 11.09], [4.4, 2.756, 8.575], [9.156, 4.853, 12.827], [8.275, 7.118, 6.68], [8.708, 7.226, 9.789], [1.378, 8.942, 10.756], [4.267, 8.167, 5.236], [3.259, 9.254, 5.987], [3.869, 7.798, 8.355], [1.657, 8.867, 5.875], [5.261, 3.991, 5.99], [7.376, 1.944, 13.944], [8.084, 5.98, 10.619], [1.346, 5.604, 13.494], [4.216, 2.88, 5.365], [3.689, 9.789, 11.582], [0.228, 1.178, 13.515], [7.976, 5.752, 12.228], [3.639, 3.299, 9.859], [1.594, 2.156, 5.759], [10.28, 0.24, 6.112], [2.362, 7.375, 8.783], [4.68, 8.106, 9.686], [8.666, 0.785, 19.288], [8.092, 7.309, 8.3], [8.274, 1.346, 9.064], [6.43, 5.29, 12.623], [7.103, 1.656, 11.377], [3.715, 9.208, 7.557], [7.903, 1.141, 12.717], [8.3, 8.559, 10.649], [5.203, 6.975, 5.915], [2.261, 6.907, 15.535], [8.313, 3.641, 7.884], [0.821, 2.68, 13.49], [7.509, 8.599, 12.084], [0.012, 2.103, 7.909], [10.331, 7.118, 9.685], [4.516, 6.73, 7.355], [3.172, 1.799, 6.036], [5.078, 5.465, 5.29], [3.427, 1.845, 7.647], [4.118, 3.836, 12.466], [9.828, 3.328, 10.122], [3.462, 0.288, 5.479], [4.916, 3.97, 7.602], [9.531, 1.102, 12.441], [6.047, 10.248, 10.117], [9.313, 2.744, 8.777], [2.474, 6.649, 13.996], [0.502, 9.185, 8.217], [7.705, 0.666, 16.412], [4.461, 4.284, 22.951], [1.984, 2.528, 24.709], [4.793, 6.033, 24.762], [10.043, 2.526, 24.763], [1.984, 6.031, 24.709], [5.884, 9.528, 20.769], [9.666, 6.032, 19.569], [3.35, 9.53, 23.236], [7.233, 9.532, 24.707], [5.938, 7.779, 24.337], [0.687, 4.276, 24.338], [4.461, 0.781, 22.952], [1.933, 7.781, 22.75], [0.686, 7.777, 24.337], [0.327, 4.413, 19.002], [5.861, 2.539, 20.725], [0.689, 0.777, 24.338], [8.601, 9.529, 23.235], [0.62, 6.026, 20.942], [4.958, 9.729, 17.236], [9.713, 0.778, 22.951], [4.546, 2.588, 19.119], [7.183, 7.777, 22.75], [0.324, 7.651, 19.014], [1.984, 9.529, 24.709], [8.333, 7.687, 19.094], [7.235, 6.032, 24.71], [9.754, 2.176, 17.238], [3.133, 7.785, 19.092], [6.942, 4.283, 20.624], [3.118, 9.495, 21.082], [5.02, 2.282, 17.152], [1.752, 7.825, 20.547], [1.76, 4.233, 20.547], [3.35, 6.033, 23.236], [5.936, 0.78, 24.338], [4.792, 9.53, 24.762], [7.231, 2.529, 24.707], [4.547, 9.455, 19.196], [9.542, 9.359, 19.212], [10.044, 6.027, 24.76], [1.933, 4.28, 22.752], [5.809, 6.015, 20.992], [8.6, 2.527, 23.237], [8.6, 6.028, 23.235], [4.79, 2.533, 24.764], [8.393, 9.451, 21.056], [5.611, 7.637, 19.071], [3.263, 0.784, 19.084], [9.711, 4.276, 22.952], [8.32, 4.369, 19.077], [3.35, 2.532, 23.235], [7.183, 0.779, 22.751], [0.676, 2.311, 20.321], [5.935, 4.281, 24.339], [9.534, 2.702, 19.205], [7.18, 4.281, 22.753], [8.352, 6.023, 21.115], [1.933, 0.782, 22.751], [9.711, 7.779, 22.948], [6.958, 7.768, 20.633], [9.885, 9.967, 17.296], [3.09, 6.02, 21.06], [7.127, 0.782, 20.645], [8.383, 2.615, 21.054], [4.462, 7.782, 22.949], [10.043, 9.527, 24.762], [2.029, 0.788, 20.657], [5.906, 0.779, 19.032], [4.416, 6.035, 19.521], [0.684, 9.754, 20.326], [7.246, 3.96, 15.865], [0.429, 4.293, 12.523], [1.794, 4.004, 16.253], [1.406, 1.393, 10.17], [3.112, 2.579, 21.08], [4.589, 1.362, 13.879], [1.429, 0.064, 12.968], [5.611, 4.426, 19.007], [4.068, 6.202, 13.672], [6.034, 0.707, 17.146], [3.124, 4.278, 19.056], [9.784, 7.604, 15.234], [10.193, 0.719, 15.021], [2.264, 9.555, 16.33]]}, "structure_after_r2SCAN": {"cell_angstrom": [10.5, 10.5, 30.0], "elements": "Si Si O O O O Si Si O Si Si Si O O Si O O O O O Si Si Si O Si Si O O Si Si O Si O O O O O Si Si O O O O O O O O O O O Si O Si O O O Si O O O Si O O O O O O O O Si Si O O O O O O O O Hf Hf O Hf Hf O O Hf O O Hf Hf O O O Hf O O O O O O O Hf O O Hf Hf Hf Hf O O Hf Hf O O O Hf Hf O O O O O O Hf O O Hf Hf O O O O Hf O O Hf O O O Hf O Hf O Cs Ga Cs Cs O Cs O O O Ga O Cs O Cs", "tags": "01010001011101111101010101100000111011110001101110110101101000011001101012222211222222211221121212121111111222211221222111212212121221111122111111111111111111", "positions_angstrom": [[0.085, 1.847, 6.308], [1.009, 8.073, 9.319], [5.733, 1.923, 8.97], [1.611, 4.635, 10.554], [9.48, 2.924, 5.676], [9.494, 8.159, 6.248], [8.336, 3.964, 6.303], [2.218, 9.272, 11.972], [6.788, 7.422, 6.018], [4.653, 5.421, 12.399], [6.868, 1.192, 9.938], [10.878, 1.182, 16.242], [6.843, 3.628, 5.729], [4.137, 5.781, 10.863], [5.142, 9.126, 10.751], [2.173, 8.145, 13.082], [5.952, 8.305, 11.887], [8.021, 7.094, 12.898], [8.656, 5.58, 6.199], [7.79, 9.779, 12.955], [0.212, 9.227, 6.599], [3.148, 4.441, 10.874], [4.4, 2.756, 8.575], [8.995, 4.61, 12.555], [8.275, 7.118, 6.68], [8.699, 7.171, 9.775], [1.35, 8.886, 10.663], [4.267, 8.167, 5.236], [3.259, 9.254, 5.987], [3.869, 7.798, 8.355], [1.657, 8.867, 5.875], [5.261, 3.991, 5.99], [7.458, 1.545, 14.234], [7.974, 5.946, 10.54], [1.126, 5.645, 12.943], [4.216, 2.88, 5.365], [3.753, 9.664, 11.457], [0.582, 1.324, 13.139], [7.836, 5.618, 12.139], [3.672, 3.263, 9.87], [1.594, 2.156, 5.759], [10.28, 0.24, 6.112], [2.362, 7.375, 8.783], [4.811, 8.075, 9.596], [10.522, 1.2, 18.847], [8.092, 7.309, 8.3], [8.279, 1.415, 9.172], [6.266, 5.225, 12.53], [7.14, 1.518, 11.56], [3.715, 9.208, 7.557], [7.99, 0.917, 12.885], [8.38, 8.488, 10.689], [5.203, 6.975, 5.915], [1.914, 6.713, 15.301], [8.313, 3.641, 7.884], [0.989, 2.786, 12.653], [7.568, 8.448, 12.108], [0.012, 2.103, 7.909], [10.316, 7.023, 9.614], [4.516, 6.73, 7.355], [3.172, 1.799, 6.036], [5.078, 5.465, 5.29], [3.427, 1.845, 7.647], [3.815, 3.965, 12.353], [9.872, 3.366, 10.111], [3.462, 0.288, 5.479], [4.916, 3.97, 7.602], [9.585, 1.007, 12.62], [6.13, 10.23, 10.115], [9.313, 2.744, 8.777], [2.135, 6.588, 13.738], [0.502, 9.185, 8.217], [9.288, 1.163, 16.172], [6.394, 4.706, 22.429], [3.918, 2.95, 24.187], [6.727, 6.455, 24.241], [11.977, 2.948, 24.241], [3.918, 6.453, 24.188], [7.788, 9.956, 20.212], [11.586, 6.454, 19.01], [5.284, 9.952, 22.714], [9.167, 9.954, 24.185], [7.872, 8.201, 23.815], [2.62, 4.698, 23.816], [6.394, 1.203, 22.43], [3.866, 8.203, 22.228], [2.619, 8.199, 23.815], [2.219, 4.802, 18.524], [7.785, 2.95, 20.214], [2.623, 1.198, 23.817], [10.535, 9.951, 22.714], [2.531, 6.444, 20.41], [6.59, 10.12, 16.624], [11.647, 1.2, 22.429], [6.383, 2.997, 18.662], [9.117, 8.199, 22.228], [2.233, 8.105, 18.541], [3.918, 9.95, 24.187], [10.222, 8.11, 18.561], [9.168, 6.454, 24.188], [11.518, 2.561, 16.836], [5.011, 8.162, 18.562], [8.854, 4.716, 20.107], [5.052, 9.907, 20.548], [6.59, 2.823, 16.672], [3.673, 8.237, 20.053], [3.664, 4.661, 20.048], [5.283, 6.455, 22.714], [7.869, 1.201, 23.816], [6.726, 9.951, 24.241], [9.164, 2.95, 24.186], [6.404, 9.931, 18.65], [11.437, 9.767, 18.811], [11.977, 6.449, 24.239], [3.867, 4.702, 22.231], [7.728, 6.456, 20.479], [10.534, 2.948, 22.715], [10.534, 6.45, 22.714], [6.724, 2.955, 24.242], [10.284, 9.832, 20.561], [7.509, 8.077, 18.509], [5.068, 1.188, 18.566], [11.644, 4.697, 22.43], [10.209, 4.8, 18.552], [5.284, 2.954, 22.714], [9.116, 1.201, 22.23], [2.576, 2.734, 19.861], [7.869, 4.703, 23.817], [11.411, 3.132, 18.785], [9.114, 4.703, 22.231], [10.283, 6.449, 20.578], [3.867, 1.204, 22.229], [11.645, 8.2, 22.427], [8.856, 8.192, 20.107], [11.578, 10.349, 16.881], [5.011, 6.454, 20.569], [8.933, 1.201, 20.098], [10.285, 3.073, 20.555], [6.395, 8.203, 22.427], [11.977, 9.949, 24.24], [3.901, 1.199, 20.158], [7.641, 1.202, 18.43], [6.324, 6.459, 19.018], [2.576, 10.161, 19.918], [9.161, 4.254, 15.568], [0.247, 4.301, 11.808], [3.53, 4.189, 15.949], [1.552, 1.304, 9.927], [5.038, 2.997, 20.55], [4.56, 1.472, 13.543], [1.612, 0.165, 12.516], [7.496, 4.834, 18.52], [3.864, 6.283, 13.524], [7.426, 1.22, 16.254], [4.992, 4.752, 18.559], [9.574, 8.418, 15.562], [11.378, 1.112, 14.693], [3.782, 8.765, 15.924]]}, "run_times": ["melt and quench of 2 cells with the learned potential PET-MAD, 64 runs (158 atoms): 3,193 to 6,081 s each on 4 vCPUs (AMD EPYC).", "r²SCAN relaxation, 125 runs (158 atoms): 126 to 1,366 s each on 16 vCPUs (AMD EPYC, Intel Xeon).", "HSE06 single point, 4 runs (158 atoms): 643 to 978 s each on 16 vCPUs (AMD EPYC, Intel Xeon)."]}